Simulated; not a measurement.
{"formula": "BCl3", "space_group": "P6_3/m", "property": "lattice thermal conductivity", "of": {"temperature_K": 300}, "method": {"name": "the phonons' Boltzmann equation with three-phonon, four-phonon and isotope scattering, and wave-like tunnelling between branches, on forces from r²SCAN+rVV10", "program": "The DFT code, phono3py 4.13 and FourPhonon 1.3, with our own scripts for the force constants", "known_error": "In our tests near 300 K, some in PBEsol, crystals that were too anharmonic for this method or had imaginary modes came out at 0.3 to 4 times the measured value."}, "notes": ["Wavevectors q are in the reciprocal axes of the conventional cell.", "The remaining notes are on the crystal's structure and ground state.", "In a crystal of molecules, the gap in r²SCAN+rVV10 was typically 35 to 45% narrower than by G₀W₀ in our tests."], "caution": "Some of these results are doubtful; see the notes after them.", "structure": {"cell": {"a": 6.003, "c": 6.356}, "sites": [["B", "2c", "1/3", "2/3", 0.25], ["Cl", "6h", 0.0523, 0.3686, 0.25]], "relaxed_in": "r²SCAN+rVV10", "starting_structure": "a measured one from the Crystallography Open Database"}, "values": {"conductivity_W_per_m_K": null}, "ground_state": {"method": "r²SCAN+rVV10", "program": "dft", "energy_above_hull_meV_per_atom": 0, "magnetic_order": "none"}, "notes_on_the_results": {"notes": ["The conductivity isn't settled, since the calculation gives its phonons a mean width of 50.1% of their frequencies, counting none as over 100%, which is too wide for the method, whose limit is 8%. That width may be the method's error, since the crystal has stiff bonds, with phonons up to 981 cm⁻¹, and where such bonds swing, as in a molecular ion, this method can overstate four-phonon scattering. Without four-phonon scattering, whose calculated rates are unsure once they are so high, the mean width would be 4.9%. The fitted force constants give no imaginary phonon.", "Much of the heat would pass by tunnelling between modes, which this method overestimates in a crystal of weakly bound layers, chains or molecules. The solution itself came to 0.42 W/(m K), as a mean over directions. That and the figures below may be far off, and count as no values. In our tests, crystals that were too anharmonic mostly came out at 0.4 to 0.9 times their measured conductivities, but CuI at 4 times. The force constants were fitted to the forces in 108 randomly displaced supercells, with Born charges found by perturbation theory with r²SCAN.", "By direction, the solution came to 0.57 W/(m K) in the plane of a and b, and 0.12 along c. The lowest isn't settled, since much of it is tunnelling between modes, which this method overestimates across weakly bound layers or chains. The middle principal value, 0.57, may be too high, since 90% of it is tunnelling between modes, which this method overestimates across weakly bound chains or molecules.", "The heat capacity is 1.33 MJ/(m³ K). In displacements as large as classical thermal motion's, the cubic forces are 17% of the harmonic ones. The strongest bonds set that figure, which says little of a loosely held atom. Over all the modes, most of which carry little heat, the phonons' widths are on average 50.1% of their frequencies, and would be 4.9% without four-phonon scattering. Four-phonon collisions make 52% of the scattering of those that carry the heat.", "Half of the heat is carried by phonons below 27 cm⁻¹, and nine tenths below 62, in a spectrum that reaches 981 and whose widest gap runs from 471 to 920. Half is carried by free paths of over 1.2 nm, in modes that hold 1.3% of the heat capacity. Half is carried by phonons that are faster than 1.5 km/s, and half by those that live longer than 0.75 ps. These medians follow whichever modes still carry the heat, so more scattering can raise them.", "By frequency, in steps of 10 cm⁻¹ from zero, the shares of the heat are 7, 30, 24, 15, 10, 4, 4 and 2%, with 5% above 80. By branch, counted from the lowest at each wavevector, the first 6 carry 24, 28, 29, 4, 3 and 1%, and the other 18 together 11%.", "These are the 8 modes with the largest shares of the heat on this mesh of 1,331 wavevectors, each with its number of equivalent wavevectors, its frequency, speed and lifetime, and their joint share: branch 3 at q = (1/11, 0, 1/11), ×12, 17 cm⁻¹, 2.3 km/s, 1.9 ps, 5.0%; branch 3 at q = (1/11, 0, 0), ×6, 14 cm⁻¹, 2.4 km/s, 2.3 ps, 4.1%; branch 2 at q = (1/11, 0, 1/11), ×12, 12 cm⁻¹, 1.6 km/s, 2.7 ps, 3.4%; branch 3 at q = (0, 0, 1/11), ×2, 13 cm⁻¹, 2.7 km/s, 5.3 ps, 3.2%; branch 2 at q = (1/11, 0, 0), ×6, 10 cm⁻¹, 1.8 km/s, 3.0 ps, 2.7%; branch 1 at q = (1/11, 0, 1/11), ×12, 11 cm⁻¹, 1.4 km/s, 2.4 ps, 2.5%; branch 3 at q = (1/11, 0, 2/11), ×12, 27 cm⁻¹, 2.4 km/s, 1.1 ps, 2.3%; branch 2 at q = (1/11, 1/11, 1/11), ×12, 19 cm⁻¹, 1.9 km/s, 1.3 ps, 1.9%. The modes nearest Γ also stand for the longer waves that the mesh misses, so their shares, and those of the lowest frequencies, depend on the mesh. The four-phonon rates are sampled at random, so the lifetime and share of a mode that is scattered mostly that way can be far off.", "It would be 51% higher without four-phonon scattering, 1% higher with one isotope of each element, and the same by relaxation times. Tunnelling between modes gives 86% of it, or 0.36 W/(m K), which is left out of the shares of the heat above. In grains of 100 nm, whose walls scatter every phonon, it is 0.42 W/(m K), or 100% as much. That includes 0.36 W/(m K) of tunnelling, which was calculated again with the walls' scattering added to the modes' widths. Of the heat in those grains, tunnelling aside, half is carried below 27 cm⁻¹ and nine tenths below 63, and the lowest three branches carry 80%. Tunnelling isn't calculated again for the mean values without four-phonon scattering and with one isotope of each element, but is held at 0.36 W/(m K).", "By the fitted force constants, the lowest optical mode at Γ is 47 cm⁻¹, moving the atoms mostly perpendicular to c, with 91% of its kinetic energy on Cl; and the lowest mode of the waves that double the cell, at A, is 32 cm⁻¹, moving the atoms mostly perpendicular to c, with 91% of its kinetic energy on Cl. Under 40 cm⁻¹ the fit can be off by tens of cm⁻¹, and can hide a weak instability. A mode can be low because its atoms are heavy, so these shares needn't show which atom is held most loosely.", "At 300 K its phonons are strongly damped. Heat then also shifts their frequencies, which is left out, and can change the value by a third or more. The widths and the four-phonon share may be too high, and the conductivity too low, since the crystal has stiff bonds, with phonons up to 981 cm⁻¹, and where such bonds swing, as in a molecular ion, this method can overstate four-phonon scattering.", "A separate calculation of its harmonic spectrum, by frozen waves, found no imaginary mode at its own wavevectors.", "The remaining notes are on the crystal's structure and ground state.", "Its volume ends 5% smaller than in the measured structure from which it began. The calculation leaves out thermal and zero-point expansion."]}, "run_times": {"this_property": ["Drawing of randomly displaced supercells: 2 s on 4 vCPUs (AMD EPYC).", "r²SCAN+rVV10 single point, 108 runs: from 10 s (24 atoms, 4 k-points) to 26 s (40 atoms, 4 k-points) on 4 vCPUs (Intel Xeon), summing to 33 min.", "r²SCAN+rVV10 single point, 4 runs (2×2×2 k-mesh): from 4 s (32 atoms) to 9 s (40 atoms) on 16 vCPUs, summing to 24 s.", "r²SCAN DFPT permittivity and Born charges with their ground state (8 atoms, 4×4×4 k-mesh, further k-points of its own for the field's response): 17 s on 4 vCPUs (Intel Xeon).", "phono3py and FourPhonon, phonon Boltzmann transport with three-phonon scattering and randomly sampled four-phonon processes, after a fit of force constants to given forces (8 atoms, 1,331 three-phonon q-points): 3.5 min on 16 vCPUs (Intel Xeon).", "Together these used 3.2 vCPU-hours."]}}